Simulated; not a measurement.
{"material": "WN on 4H-SiC(000-1)", "family": "contacts to silicon carbide", "design": {"semiconductor": "4H-SiC", "face": "(000-1)", "contact": "WN"}, "name": "WN on 4H-SiC(000-1)", "semiconductor": "4H-SiC", "semiconductor_face": "(000-1)", "contact": "WN", "contact_structure": "WC type", "contact_space_group": "P-6m2", "spin": "none, so any magnetic order is left out", "terminating_element": null, "segregated_element": null, "method": "Periodic cells of alternating semiconductor and contact, each with two interfaces and its own orientation of the contact, which takes the strain. The learned potential PET-MAD chose each cell's endings and arrangement. Our DFT code then relaxed all but the semiconductor's middle in r²SCAN (PAW, 480 eV). A barrier joins r²SCAN's Fermi level to the bulk's HSE06 band edges through the electrostatic potential in that middle, with spin–orbit coupling in the valence edge. It is the named face's, and the interface energy is the mean of that face's and the opposite one's. The interface energy is against the bulk semiconductor and the strained contact, whose strain energy is the learned potential's, at the chemical potentials given, which are in the middle of any range that is left free, and against the pure element for any added atoms. That with no reservoir has each cell at the potentials that favour it least, of those that the two crystals allow. A relaxation has settled once its forces are under 0.12 eV/Å and the next step promises under 0.03 eV, or once they are under 0.35 eV/Å and two steps have gained under 0.03 eV.", "check_against_measurements": {"summary": "This method failed its comparison with measurements on such contacts. Against 8 published barriers of cleanly laid or reacted contacts on bare 6H-SiC, it was 0.39 eV off (root mean square), and 0.18 eV too high on average. Seven more, on oxygen-covered 3C-SiC, were 0.71 eV too low. Over all 15, the difference between two contacts was 0.51 eV off, which is worse than the 0.41 eV of predicting none, and had the right sign in only 12 of 23 pairs that differ by 0.2 eV or more. Most compounds, and interface energies, are unchecked. The calculated gaps are 0.11 to 0.14 eV under the measured ones in Hara's thesis (Kyoto University). So these values are this method's, and aren't known to be a real contact's.", "properties": {}}, "notes": ["on this polar face the barrier is rough, as the potential's slope in the semiconductor's middle is followed in a straight line to the face", "every interface is clean and at 0 K; the search lets the outer 3 to 4 Å of each crystal mix, which for a reactive metal can take up most or all of the contact, as that may be only 11 Å thick", "the search is short and can miss the lowest arrangement, and the barriers have no image lowering or band bending", "the k-mesh is shifted to leave out the zone's centre, so states at a band's very edge aren't sampled; a negative barrier means that the Fermi level lies in the band, and its size is rough", "VASP supplied the band edges' small steps from the k-mesh to the true extrema, and the spin–orbit shift", "the search could add or remove outer atoms, so the element that meets the contact needn't be the one that usually ends this face"], "caution": "Some of these results are doubtful; see the notes after them.", "electron_barrier_eV": 1.22, "hole_barrier_eV": 1.92, "hse06_band_gap_eV": 3.14, "interface_energy_J_per_m2": -0.66, "interface_energy_with_no_reservoir_J_per_m2": -0.13, "values_are": "means over the cells", "cells_without_a_result": 0, "barrier_standard_error_eV": 0.69, "barrier_standard_error_is": "from these cells' scatter", "chemical_potentials_against_the_elements_eV": {"Si": -0.36, "C": -0.36, "W": -0.16, "N": -0.16}, "cells": [{"contact_face": "(10-11)", "contact_strains_percent": [1.0, -0.3], "area_angstrom2": 65.5, "formula": "C72N43Si80W34", "electron_barrier_eV": 1.32, "hole_barrier_eV": 1.82, "interface_energy_J_per_m2": 0.16, "rough_electron_barrier_at_the_opposite_face_eV": 1.73, "k_mesh": [4, 4, 1], "largest_force_eV_per_angstrom": 0.14, "relaxation_settled": true, "thickest_mixed_layer_angstrom": 1.2, "contact_atoms": 77, "contact_atoms_over_3.6_angstrom_from_the_semiconductors": 43, "structure_from_the_learned_potential": {"lattice_angstrom": [[6.152, 5.327, 0.0], [-6.152, 5.327, 0.0], [2.851, -0.718, 37.003]], "species": ["N", "N", "N", "N", "N", "N", "W", "W", "W", "W", "W", "W", "W", "N", "N", "N", "N", "N", "Si", "Si", "Si", "Si", "Si", "Si", "Si", "Si", "C", "C", "C", "C", "C", "C", "C", "C", "Si", "Si", "Si", "Si", "Si", "Si", "Si", "Si", "C", "C", "C", "C", "C", "C", "C", "C", "Si", "Si", "Si", "Si", "Si", "Si", "Si", "Si", "C", "C", "C", "C", "C", "C", "C", "C", "Si", "Si", "Si", "Si", "Si", "Si", "Si", "Si", "C", "C", "C", "C", "C", "C", "C", "C", "Si", "Si", "Si", "Si", "Si", "Si", "Si", "Si", "C", "C", "C", "C", "C", "C", "C", "C", "Si", "Si", "Si", "Si", "Si", "Si", "Si", "Si", "C", "C", "C", "C", "C", "C", "C", "C", "Si", "Si", "Si", "Si", "Si", "Si", "Si", "Si", "C", "C", "C", "C", "C", "C", "C", "C", "Si", "Si", "Si", "Si", "Si", "Si", "Si", "Si", "C", "C", "C", "C", "C", "C", "C", "C", "Si", "Si", "Si", "Si", "Si", "Si", "Si", "Si", "C", "C", "C", "C", "C", "C", "C", "C", "N", "Si", "Si", "Si", "Si", "Si", "Si", "N", "Si", "Si", "N", "N", "N", "N", "W", "N", "N", "W", "W", "N", "N", "N", "N", "N", "N", "W", "W", "W", "W", "W", "W", "N", "N", "N", "N", "N", "N", "W", "W", "W", "W", "W", "W", "N", "N", "N", "N", "N", "N", "W", "W", "W", "W", "W", "W", "N", "N", "N", "N", "N", "N", "W", "W", "W", "W", "W", "W"], "cartesian_positions_angstrom": [[1.148, 5.92, -14.157], [1.823, 8.607, -14.098], [4.932, 6.207, -14.054], [-3.436, 5.875, -13.977], [-0.082, 3.386, -14.016], [-2.056, 8.777, -13.935], [-1.923, 4.29, -13.409], [2.027, 4.105, -13.566], [0.778, 1.356, -13.552], [3.049, 6.857, -13.438], [0.042, 8.919, -13.181], [-2.367, 7.073, -12.759], [-0.081, 6.114, -12.627], [-2.05, 2.744, -12.189], [2.876, 5.347, -12.142], [1.781, 2.562, -12.149], [-5.791, 5.246, -12.148], [1.116, 7.681, -12.002], [-1.615, 2.669, -10.483], [3.061, 5.314, -10.417], [-2.999, 5.404, -10.45], [1.567, 2.65, -10.416], [-6.082, 5.322, -10.427], [-1.559, 7.957, -10.401], [1.485, 7.955, -10.328], [0.026, 5.332, -10.286], [4.628, 6.212, -9.875], [-0.022, 3.505, -9.85], [-3.11, 3.582, -9.816], [3.058, 3.565, -9.762], [-4.584, 6.227, -9.776], [-0.023, 8.896, -9.756], [1.582, 6.206, -9.67], [-1.508, 6.214, -9.653], [4.618, 6.221, -7.925], [-0.011, 3.537, -7.908], [-3.081, 3.568, -7.896], [3.07, 3.555, -7.874], [-4.596, 6.218, -7.883], [-0.013, 8.887, -7.865], [1.548, 6.213, -7.822], [-1.529, 6.219, -7.814], [0.001, 1.768, -7.278], [3.095, 7.115, -7.261], [1.523, 4.425, -7.25], [-1.537, 4.427, -7.253], [-4.616, 4.445, -7.255], [4.602, 4.456, -7.26], [-3.077, 7.112, -7.233], [0.009, 7.117, -7.22], [-0.0, 1.775, -5.367], [1.533, 4.433, -5.352], [-4.614, 4.443, -5.355], [-3.076, 7.108, -5.345], [4.61, 4.448, -5.357], [3.086, 7.109, -5.359], [-1.537, 4.433, -5.354], [0.004, 7.11, -5.338], [-4.615, 6.218, -4.723], [3.076, 3.556, -4.72], [-3.078, 3.553, -4.722], [-1.537, 6.212, -4.72], [-0.002, 8.887, -4.72], [4.617, 6.219, -4.724], [-0.001, 3.546, -4.722], [1.544, 6.215, -4.724], [-4.614, 6.215, -2.832], [3.076, 3.552, -2.832], [-3.076, 3.552, -2.832], [-1.538, 6.215, -2.832], [0.0, 8.879, -2.832], [4.614, 6.215, -2.832], [0.0, 3.552, -2.832], [1.538, 6.215, -2.832], [-3.076, 5.327, -2.209], [-1.538, 7.991, -2.209], [-1.538, 2.664, -2.209], [0.0, 5.327, -2.209], [1.538, 7.991, -2.209], [0.0, 0.0, -2.209], [1.538, 2.664, -2.209], [3.076, 5.327, -2.209], [-3.076, 5.327, -0.315], [-1.538, 7.991, -0.315], [-1.538, 2.664, -0.315], [0.0, 5.327, -0.315], [1.538, 7.991, -0.315], [0.0, 0.0, -0.315], [1.538, 2.664, -0.315], [3.076, 5.327, -0.315], [-4.614, 6.215, 0.315], [3.076, 3.552, 0.315], [-3.076, 3.552, 0.315], [-1.538, 6.215, 0.315], [0.0, 8.879, 0.315], [4.614, 6.215, 0.315], [0.0, 3.552, 0.315], [1.538, 6.215, 0.315], [-4.614, 6.215, 2.203], [3.076, 3.552, 2.203], [-3.076, 3.552, 2.203], [-1.538, 6.215, 2.203], [0.0, 8.879, 2.203], [4.614, 6.215, 2.203], [0.0, 3.552, 2.203], [1.538, 6.215, 2.203], [0.0, 1.776, 2.826], [1.538, 4.44, 2.826], [-4.614, 4.44, 2.826], [-3.076, 7.103, 2.826], [4.614, 4.44, 2.826], [3.076, 7.103, 2.826], [-1.538, 4.44, 2.826], [0.0, 7.103, 2.826], [-0.003, 1.769, 4.72], [1.544, 4.435, 4.716], [-4.62, 4.441, 4.725], [-3.085, 7.106, 4.724], [4.608, 4.436, 4.726], [3.084, 7.104, 4.713], [-1.534, 4.443, 4.715], [0.0, 7.107, 4.722], [-4.622, 6.216, 5.369], [3.073, 3.55, 5.38], [-3.072, 3.557, 5.338], [-1.547, 6.223, 5.342], [-0.011, 8.883, 5.37], [4.613, 6.206, 5.363], [0.008, 3.543, 5.342], [1.551, 6.212, 5.33], [1.561, 6.208, 7.202], [-3.071, 3.554, 7.215], [0.012, 3.538, 7.221], [-1.558, 6.225, 7.222], [4.615, 6.199, 7.258], [-4.626, 6.216, 7.263], [-0.018, 8.883, 7.266], [3.077, 3.546, 7.285], [0.001, 5.34, 7.752], [1.539, 7.985, 7.792], [-1.531, 2.652, 7.83], [-3.091, 5.328, 7.866], [1.544, 2.654, 7.926], [-1.55, 7.976, 7.928], [-0.001, 0.007, 7.935], [3.082, 5.321, 7.93], [0.024, 5.357, 9.581], [1.542, 7.967, 9.641], [-1.517, 2.654, 9.704], [-3.099, 5.302, 9.764], [1.58, 2.646, 9.847], [-1.55, 7.943, 9.865], [0.005, 0.014, 9.873], [3.076, 5.332, 9.867], [0.015, 3.624, 10.252], [-3.068, 3.516, 10.267], [1.48, 6.234, 10.334], [0.021, 8.844, 10.331], [-1.529, 6.102, 10.361], [4.64, 6.262, 10.518], [-4.583, 6.188, 10.566], [3.103, 3.54, 10.574], [-0.152, 4.013, 11.648], [-1.24, 5.358, 12.071], [0.424, 8.655, 12.116], [-3.239, 3.301, 12.129], [1.417, 6.48, 12.311], [4.139, 6.586, 12.402], [2.878, 3.874, 12.537], [2.81, 5.554, 12.591], [-4.763, 6.229, 12.605], [0.652, 3.149, 12.921], [-3.264, 6.368, 13.722], [4.096, 3.615, 13.777], [-1.149, 0.999, 13.876], [0.705, 6.358, 13.899], [-1.223, 7.092, 14.013], [-0.436, 3.706, 14.067], [-4.301, 3.833, 14.086], [-0.131, 9.902, 14.082], [-2.363, 4.523, 14.145], [-0.217, 8.296, 15.65], [-1.291, 5.694, 15.661], [-5.337, 5.664, 15.726], [-2.29, 2.989, 15.763], [1.784, 3.006, 15.762], [2.824, 5.643, 15.75], [0.818, 6.379, 15.822], [4.756, 6.429, 15.837], [-3.414, 6.493, 15.855], [3.734, 3.772, 15.874], [-0.276, 3.736, 15.976], [1.784, 9.092, 16.008], [-2.354, 7.588, 17.445], [4.822, 4.885, 17.451], [0.758, 4.903, 17.508], [-0.298, 2.218, 17.499], [1.769, 7.546, 17.492], [-3.329, 4.936, 17.499], [2.804, 5.658, 17.799], [-2.324, 3.012, 17.824], [-0.31, 8.314, 17.759], [-1.309, 5.688, 17.765], [-5.44, 5.664, 17.787], [1.779, 3.0, 17.816], [2.806, 4.138, 19.352], [3.815, 6.8, 19.313], [-0.317, 6.816, 19.302], [-1.303, 4.139, 19.374], [0.732, 9.476, 19.338], [-4.395, 6.824, 19.337], [1.726, 7.573, 19.631], [-3.37, 4.927, 19.627], [4.877, 4.879, 19.647], [-2.295, 7.576, 19.667], [-0.29, 2.25, 19.665], [0.705, 4.908, 19.668], [1.702, 6.068, 21.111], [-3.44, 3.41, 21.096], [-1.218, 8.668, 21.23], [-2.377, 6.059, 21.194], [-0.282, 0.753, 21.172], [0.73, 3.438, 21.269], [0.78, 9.502, 21.583], [-4.417, 6.88, 21.494], [3.782, 6.778, 21.461], [2.789, 4.156, 21.505], [-1.42, 4.108, 21.55], [-0.237, 6.795, 21.638]]}, "structure_relaxed_in_r2scan": {"lattice_angstrom": [[6.152, 5.327, 0.0], [-6.152, 5.327, 0.0], [2.989, -0.704, 36.955]], "species": ["N", "N", "N", "N", "N", "N", "W", "W", "W", "W", "W", "W", "W", "N", "N", "N", "N", "N", "Si", "Si", "Si", "Si", "Si", "Si", "Si", "Si", "C", "C", "C", "C", "C", "C", "C", "C", "Si", "Si", "Si", "Si", "Si", "Si", "Si", "Si", "C", "C", "C", "C", "C", "C", "C", "C", "Si", "Si", "Si", "Si", "Si", "Si", "Si", "Si", "C", "C", "C", "C", "C", "C", "C", "C", "Si", "Si", "Si", "Si", "Si", "Si", "Si", "Si", "C", "C", "C", "C", "C", "C", "C", "C", "Si", "Si", "Si", "Si", "Si", "Si", "Si", "Si", "C", "C", "C", "C", "C", "C", "C", "C", "Si", "Si", "Si", "Si", "Si", "Si", "Si", "Si", "C", "C", "C", "C", "C", "C", "C", "C", "Si", "Si", "Si", "Si", "Si", "Si", "Si", "Si", "C", "C", "C", "C", "C", "C", "C", "C", "Si", "Si", "Si", "Si", "Si", "Si", "Si", "Si", "C", "C", "C", "C", "C", "C", "C", "C", "Si", "Si", "Si", "Si", "Si", "Si", "Si", "Si", "C", "C", "C", "C", "C", "C", "C", "C", "N", "Si", "Si", "Si", "Si", "Si", "Si", "N", "Si", "Si", "N", "N", "N", "N", "W", "N", "N", "W", "W", "N", "N", "N", "N", "N", "N", "W", "W", "W", "W", "W", "W", "N", "N", "N", "N", "N", "N", "W", "W", "W", "W", "W", "W", "N", "N", "N", "N", "N", "N", "W", "W", "W", "W", "W", "W", "N", "N", "N", "N", "N", "N", "W", "W", "W", "W", "W", "W"], "cartesian_positions_angstrom": [[1.186, 5.881, -14.157], [1.879, 8.611, -14.062], [4.966, 6.199, -14.086], [-3.441, 5.876, -13.95], [-0.022, 3.359, -14.026], [-1.887, 8.778, -13.929], [-1.909, 4.239, -13.455], [2.08, 4.063, -13.577], [0.828, 1.383, -13.576], [3.086, 6.822, -13.435], [0.126, 8.824, -13.106], [-2.367, 7.118, -12.747], [-0.103, 6.041, -12.704], [-2.018, 2.728, -12.196], [2.988, 5.349, -12.16], [1.736, 2.566, -12.131], [-5.818, 5.206, -12.182], [1.175, 7.545, -11.995], [-1.603, 2.665, -10.465], [3.071, 5.31, -10.403], [-3.0, 5.394, -10.435], [1.551, 2.655, -10.383], [-6.089, 5.314, -10.425], [-1.566, 7.965, -10.4], [1.496, 7.924, -10.316], [0.016, 5.337, -10.332], [4.634, 6.207, -9.859], [-0.026, 3.518, -9.832], [-3.109, 3.569, -9.814], [3.059, 3.56, -9.749], [-4.588, 6.22, -9.774], [-0.014, 8.883, -9.761], [1.581, 6.182, -9.67], [-1.51, 6.216, -9.654], [4.62, 6.219, -7.915], [-0.011, 3.54, -7.902], [-3.086, 3.564, -7.895], [3.069, 3.555, -7.867], [-4.599, 6.214, -7.88], [-0.01, 8.881, -7.869], [1.55, 6.201, -7.827], [-1.53, 6.22, -7.817], [0.003, 1.769, -7.268], [3.092, 7.111, -7.255], [1.524, 4.422, -7.235], [-1.541, 4.427, -7.249], [-4.617, 4.443, -7.251], [4.607, 4.45, -7.255], [-3.077, 7.109, -7.23], [0.012, 7.112, -7.22], [-0.0, 1.773, -5.363], [1.53, 4.431, -5.348], [-4.614, 4.439, -5.355], [-3.078, 7.106, -5.346], [4.61, 4.447, -5.355], [3.083, 7.106, -5.358], [-1.538, 4.432, -5.354], [0.003, 7.109, -5.34], [-4.614, 6.215, -4.721], [3.075, 3.553, -4.717], [-3.077, 3.552, -4.72], [-1.537, 6.212, -4.718], [-0.003, 8.884, -4.718], [4.615, 6.219, -4.721], [-0.004, 3.546, -4.718], [1.541, 6.213, -4.72], [-4.614, 6.215, -2.832], [3.076, 3.552, -2.832], [-3.076, 3.552, -2.832], [-1.538, 6.215, -2.832], [0.0, 8.879, -2.832], [4.614, 6.215, -2.832], [0.0, 3.552, -2.832], [1.538, 6.215, -2.832], [-3.076, 5.327, -2.209], [-1.538, 7.991, -2.209], [-1.538, 2.664, -2.209], [0.0, 5.327, -2.209], [1.538, 7.991, -2.209], [0.0, 0.0, -2.209], [1.538, 2.664, -2.209], [3.076, 5.327, -2.209], [-3.076, 5.327, -0.315], [-1.538, 7.991, -0.315], [-1.538, 2.664, -0.315], [0.0, 5.327, -0.315], [1.538, 7.991, -0.315], [0.0, 0.0, -0.315], [1.538, 2.664, -0.315], [3.076, 5.327, -0.315], [-4.614, 6.215, 0.315], [3.076, 3.552, 0.315], [-3.076, 3.552, 0.315], [-1.538, 6.215, 0.315], [0.0, 8.879, 0.315], [4.614, 6.215, 0.315], [0.0, 3.552, 0.315], [1.538, 6.215, 0.315], [-4.614, 6.215, 2.203], [3.076, 3.552, 2.203], [-3.076, 3.552, 2.203], [-1.538, 6.215, 2.203], [0.0, 8.879, 2.203], [4.614, 6.215, 2.203], [0.0, 3.552, 2.203], [1.538, 6.215, 2.203], [0.0, 1.776, 2.826], [1.538, 4.44, 2.826], [-4.614, 4.44, 2.826], [-3.076, 7.103, 2.826], [4.614, 4.44, 2.826], [3.076, 7.103, 2.826], [-1.538, 4.44, 2.826], [0.0, 7.103, 2.826], [-0.003, 1.767, 4.72], [1.538, 4.437, 4.716], [-4.62, 4.441, 4.724], [-3.086, 7.108, 4.72], [4.607, 4.439, 4.725], [3.08, 7.104, 4.714], [-1.535, 4.443, 4.716], [-0.004, 7.107, 4.723], [-4.619, 6.215, 5.365], [3.07, 3.554, 5.37], [-3.071, 3.556, 5.337], [-1.552, 6.222, 5.341], [-0.011, 8.884, 5.368], [4.611, 6.21, 5.365], [0.003, 3.54, 5.346], [1.548, 6.215, 5.33], [1.557, 6.214, 7.202], [-3.078, 3.555, 7.216], [0.007, 3.54, 7.228], [-1.562, 6.224, 7.219], [4.614, 6.208, 7.261], [-4.622, 6.214, 7.26], [-0.014, 8.887, 7.266], [3.072, 3.553, 7.27], [-0.0, 5.343, 7.745], [1.542, 7.987, 7.811], [-1.544, 2.662, 7.846], [-3.091, 5.32, 7.867], [1.546, 2.655, 7.91], [-1.558, 7.98, 7.897], [-0.001, 0.014, 7.93], [3.08, 5.328, 7.92], [0.03, 5.356, 9.57], [1.539, 7.971, 9.667], [-1.539, 2.68, 9.728], [-3.1, 5.298, 9.774], [1.585, 2.652, 9.829], [-1.561, 7.938, 9.815], [0.007, 0.029, 9.868], [3.086, 5.337, 9.862], [0.022, 3.623, 10.234], [-3.107, 3.533, 10.368], [1.483, 6.23, 10.334], [-0.008, 8.85, 10.296], [-1.522, 6.108, 10.34], [4.643, 6.286, 10.51], [-4.573, 6.204, 10.55], [3.118, 3.541, 10.547], [-0.109, 4.018, 11.634], [-1.179, 5.388, 12.037], [0.24, 8.536, 12.07], [-3.254, 3.25, 12.272], [1.493, 6.485, 12.285], [4.191, 6.584, 12.386], [2.943, 3.865, 12.499], [2.874, 5.54, 12.575], [-4.701, 6.253, 12.588], [0.75, 3.144, 12.87], [-3.139, 6.401, 13.721], [4.194, 3.653, 13.738], [-1.039, 1.002, 13.828], [0.81, 6.404, 13.882], [-1.075, 7.161, 14.006], [-0.292, 3.728, 14.058], [-4.106, 3.762, 13.885], [0.008, 9.897, 14.046], [-2.178, 4.554, 14.146], [-0.101, 8.35, 15.555], [-1.201, 5.765, 15.573], [-5.159, 5.689, 15.641], [-2.178, 2.952, 15.686], [1.983, 3.033, 15.741], [2.989, 5.654, 15.732], [0.969, 6.405, 15.832], [4.927, 6.445, 15.778], [-3.247, 6.501, 15.821], [3.933, 3.797, 15.825], [-0.12, 3.753, 15.947], [1.956, 9.083, 15.884], [-2.186, 7.625, 17.407], [5.0, 4.936, 17.407], [0.958, 4.922, 17.472], [-0.109, 2.241, 17.481], [1.953, 7.585, 17.435], [-3.167, 4.929, 17.42], [2.973, 5.679, 17.775], [-2.135, 3.018, 17.755], [-0.107, 8.331, 17.665], [-1.131, 5.694, 17.654], [-5.271, 5.67, 17.708], [1.961, 3.029, 17.782], [2.993, 4.165, 19.333], [4.002, 6.821, 19.304], [-0.188, 6.823, 19.166], [-1.161, 4.169, 19.326], [0.878, 9.49, 19.268], [-4.233, 6.83, 19.292], [1.893, 7.587, 19.6], [-3.22, 4.919, 19.556], [5.028, 4.887, 19.615], [-2.139, 7.584, 19.648], [-0.144, 2.309, 19.64], [0.836, 4.952, 19.64], [1.878, 6.084, 21.1], [-3.276, 3.456, 21.03], [-1.028, 8.656, 21.157], [-2.206, 6.053, 21.127], [-0.082, 0.763, 21.146], [0.928, 3.459, 21.282], [0.964, 9.505, 21.527], [-4.245, 6.888, 21.438], [3.966, 6.787, 21.459], [2.972, 4.151, 21.458], [-1.238, 4.111, 21.492], [-0.026, 6.803, 21.7]]}}, {"contact_face": "(10-11)", "contact_strains_percent": [1.1, -6.6], "area_angstrom2": 41.0, "formula": "C40N29Si44W20", "electron_barrier_eV": 2.35, "hole_barrier_eV": 0.78, "interface_energy_J_per_m2": -0.89, "rough_electron_barrier_at_the_opposite_face_eV": 1.53, "k_mesh": [6, 4, 1], "largest_force_eV_per_angstrom": 0.09, "relaxation_settled": true, "thickest_mixed_layer_angstrom": 0.0, "contact_atoms": 49, "contact_atoms_over_3.6_angstrom_from_the_semiconductors": 28, "structure_from_the_learned_potential": {"lattice_angstrom": [[4.614, 2.664, 0.0], [-6.152, 5.327, 0.0], [-2.834, 1.857, 33.761]], "species": ["N", "N", "N", "N", "W", "W", "W", "W", "N", "N", "N", "N", "Si", "Si", "Si", "Si", "Si", "C", "C", "C", "C", "C", "Si", "Si", "Si", "Si", "Si", "C", "C", "C", "C", "C", "Si", "Si", "Si", "Si", "Si", "C", "C", "C", "C", "C", "Si", "Si", "Si", "Si", "Si", "C", "C", "C", "C", "C", "Si", "Si", "Si", "Si", "Si", "C", "C", "C", "C", "C", "Si", "Si", "Si", "Si", "Si", "C", "C", "C", "C", "C", "Si", "Si", "Si", "Si", "Si", "C", "C", "C", "C", "C", "Si", "Si", "Si", "Si", "Si", "C", "C", "C", "C", "C", "Si", "Si", "Si", "Si", "N", "N", "N", "N", "N", "N", "N", "N", "W", "N", "W", "W", "W", "N", "N", "N", "N", "W", "W", "W", "W", "N", "N", "N", "N", "W", "W", "W", "W", "N", "N", "N", "N", "W", "W", "W", "W"], "cartesian_positions_angstrom": [[1.425, 1.572, -14.044], [-1.597, 4.304, -13.959], [3.711, 2.972, -13.949], [0.663, 5.664, -13.893], [-0.441, 2.468, -13.545], [-3.765, 5.111, -13.516], [-1.425, 6.397, -13.507], [1.82, 3.849, -13.508], [-1.762, 2.264, -12.127], [-5.218, 4.813, -12.059], [-2.73, 5.854, -12.05], [0.924, 2.981, -12.044], [-5.973, 5.251, -10.493], [-1.58, 2.59, -10.454], [1.467, 2.694, -10.424], [-3.027, 5.438, -10.415], [-0.014, 5.334, -10.098], [3.111, 3.477, -9.884], [-3.067, 3.584, -9.846], [1.561, 0.931, -9.783], [-0.072, 3.539, -9.745], [-1.518, 6.231, -9.68], [3.089, 3.525, -7.934], [1.541, 0.903, -7.882], [-3.066, 3.568, -7.867], [-0.024, 3.543, -7.835], [-1.537, 6.232, -7.801], [1.546, 4.435, -7.303], [-0.01, 1.763, -7.272], [-4.6, 4.454, -7.25], [3.068, 1.784, -7.247], [-1.544, 4.446, -7.231], [-0.005, 1.771, -5.358], [-4.608, 4.447, -5.344], [-3.082, 7.112, -5.347], [1.543, 4.44, -5.366], [-1.541, 4.441, -5.333], [1.535, 0.892, -4.726], [-3.077, 3.548, -4.727], [-1.539, 6.221, -4.727], [3.073, 3.556, -4.728], [0.004, 3.551, -4.736], [1.538, 0.888, -2.832], [-3.076, 3.552, -2.832], [-1.538, 6.215, -2.832], [3.076, 3.552, -2.832], [0.0, 3.552, -2.832], [-3.076, 5.327, -2.209], [-1.538, 2.664, -2.209], [0.0, 5.327, -2.209], [0.0, 0.0, -2.209], [1.538, 2.664, -2.209], [-3.076, 5.327, -0.315], [-1.538, 2.664, -0.315], [0.0, 5.327, -0.315], [0.0, 0.0, -0.315], [1.538, 2.664, -0.315], [1.538, 0.888, 0.315], [-3.076, 3.552, 0.315], [-1.538, 6.215, 0.315], [3.076, 3.552, 0.315], [0.0, 3.552, 0.315], [1.538, 0.888, 2.203], [-3.076, 3.552, 2.203], [-1.538, 6.215, 2.203], [3.076, 3.552, 2.203], [0.0, 3.552, 2.203], [0.0, 1.776, 2.826], [-4.614, 4.44, 2.826], [-3.076, 7.103, 2.826], [1.538, 4.44, 2.826], [-1.538, 4.44, 2.826], [0.005, 1.779, 4.731], [-4.611, 4.435, 4.737], [-3.085, 7.108, 4.738], [1.537, 4.435, 4.722], [-1.533, 4.435, 4.72], [1.536, 0.87, 5.361], [-3.06, 3.547, 5.358], [-1.543, 6.203, 5.353], [3.075, 3.571, 5.335], [-0.006, 3.558, 5.343], [-1.542, 6.198, 7.242], [-3.027, 3.544, 7.25], [3.021, 3.557, 7.251], [0.05, 3.534, 7.266], [1.506, 0.913, 7.292], [1.538, 2.662, 7.744], [4.526, 2.647, 7.809], [0.044, 5.332, 7.846], [-3.076, 5.295, 7.912], [-1.481, 2.676, 7.949], [4.259, 2.488, 9.642], [0.182, 5.548, 9.692], [-3.414, 5.201, 9.768], [-1.224, 2.796, 9.862], [-4.969, 4.496, 10.019], [-3.142, 6.782, 10.368], [-2.846, 3.38, 10.382], [-0.488, 4.261, 10.5], [-0.498, 1.305, 10.492], [1.423, 3.963, 12.41], [-4.005, 5.291, 12.418], [-1.622, 6.634, 12.435], [0.169, 0.771, 12.438], [-0.939, 2.668, 12.508], [2.607, 1.92, 12.408], [-0.516, 4.635, 12.528], [-2.878, 3.343, 12.555], [0.33, 5.837, 14.163], [3.417, 3.165, 14.121], [-1.988, 4.518, 14.154], [1.094, 1.838, 14.14], [-0.887, 2.608, 14.497], [-3.97, 5.294, 14.442], [1.438, 3.917, 14.428], [-1.646, 6.624, 14.433], [-0.001, 3.758, 16.078], [-3.071, 6.414, 16.073], [-2.32, 2.421, 16.072], [-5.377, 5.082, 16.067], [3.402, 3.176, 16.33], [0.318, 5.866, 16.343], [1.092, 1.85, 16.337], [-1.991, 4.544, 16.34], [-0.336, 1.618, 17.938], [-3.39, 4.319, 17.954], [1.987, 2.942, 17.948], [-1.069, 5.655, 17.963], [-3.038, 6.412, 18.296], [0.001, 3.721, 18.252], [-5.378, 5.106, 18.274], [-2.336, 2.379, 18.228]]}, "structure_relaxed_in_r2scan": {"lattice_angstrom": [[4.614, 2.664, 0.0], [-6.152, 5.327, 0.0], [-3.016, 1.719, 33.903]], "species": ["N", "N", "N", "N", "W", "W", "W", "W", "N", "N", "N", "N", "Si", "Si", "Si", "Si", "Si", "C", "C", "C", "C", "C", "Si", "Si", "Si", "Si", "Si", "C", "C", "C", "C", "C", "Si", "Si", "Si", "Si", "Si", "C", "C", "C", "C", "C", "Si", "Si", "Si", "Si", "Si", "C", "C", "C", "C", "C", "Si", "Si", "Si", "Si", "Si", "C", "C", "C", "C", "C", "Si", "Si", "Si", "Si", "Si", "C", "C", "C", "C", "C", "Si", "Si", "Si", "Si", "Si", "C", "C", "C", "C", "C", "Si", "Si", "Si", "Si", "Si", "C", "C", "C", "C", "C", "Si", "Si", "Si", "Si", "N", "N", "N", "N", "N", "N", "N", "N", "W", "N", "W", "W", "W", "N", "N", "N", "N", "W", "W", "W", "W", "N", "N", "N", "N", "W", "W", "W", "W", "N", "N", "N", "N", "W", "W", "W", "W"], "cartesian_positions_angstrom": [[1.612, 1.588, -14.156], [-1.313, 4.292, -14.137], [3.796, 3.246, -14.198], [0.944, 5.668, -14.028], [-0.23, 2.544, -13.623], [-3.881, 5.119, -13.388], [-0.8, 5.83, -12.832], [2.029, 3.969, -13.505], [-1.566, 2.347, -12.167], [-5.508, 4.954, -12.12], [-2.702, 5.441, -11.992], [1.172, 2.954, -12.104], [-6.076, 5.282, -10.425], [-1.559, 2.625, -10.425], [1.476, 2.694, -10.408], [-3.027, 5.353, -10.29], [-0.055, 5.342, -10.408], [3.085, 3.508, -9.844], [-3.084, 3.538, -9.796], [1.546, 0.911, -9.786], [-0.055, 3.554, -9.769], [-1.533, 6.238, -9.656], [3.073, 3.531, -7.905], [1.531, 0.898, -7.873], [-3.084, 3.541, -7.882], [-0.03, 3.554, -7.879], [-1.54, 6.225, -7.815], [1.53, 4.427, -7.277], [-0.016, 1.772, -7.267], [-4.607, 4.448, -7.24], [3.062, 1.78, -7.234], [-1.554, 4.436, -7.237], [-0.009, 1.774, -5.359], [-4.611, 4.443, -5.346], [-3.085, 7.108, -5.345], [1.534, 4.435, -5.363], [-1.545, 4.435, -5.347], [1.531, 0.89, -4.722], [-3.08, 3.546, -4.723], [-1.541, 6.216, -4.726], [3.07, 3.554, -4.724], [-0.003, 3.55, -4.729], [1.538, 0.888, -2.832], [-3.076, 3.552, -2.832], [-1.538, 6.215, -2.832], [3.076, 3.552, -2.832], [0.0, 3.552, -2.832], [-3.076, 5.327, -2.209], [-1.538, 2.664, -2.209], [0.0, 5.327, -2.209], [0.0, 0.0, -2.209], [1.538, 2.664, -2.209], [-3.076, 5.327, -0.315], [-1.538, 2.664, -0.315], [0.0, 5.327, -0.315], [0.0, 0.0, -0.315], [1.538, 2.664, -0.315], [1.538, 0.888, 0.315], [-3.076, 3.552, 0.315], [-1.538, 6.215, 0.315], [3.076, 3.552, 0.315], [0.0, 3.552, 0.315], [1.538, 0.888, 2.203], [-3.076, 3.552, 2.203], [-1.538, 6.215, 2.203], [3.076, 3.552, 2.203], [0.0, 3.552, 2.203], [0.0, 1.776, 2.826], [-4.614, 4.44, 2.826], [-3.076, 7.103, 2.826], [1.538, 4.44, 2.826], [-1.538, 4.44, 2.826], [0.004, 1.78, 4.725], [-4.612, 4.435, 4.732], [-3.082, 7.108, 4.733], [1.535, 4.442, 4.717], [-1.536, 4.438, 4.716], [1.536, 0.875, 5.362], [-3.061, 3.55, 5.357], [-1.542, 6.206, 5.353], [3.072, 3.574, 5.332], [-0.005, 3.559, 5.344], [-1.543, 6.205, 7.238], [-3.032, 3.548, 7.244], [3.043, 3.57, 7.234], [0.036, 3.551, 7.254], [1.512, 0.899, 7.28], [1.541, 2.667, 7.738], [4.532, 2.656, 7.808], [0.04, 5.339, 7.846], [-3.073, 5.302, 7.907], [-1.482, 2.68, 7.939], [4.269, 2.497, 9.631], [0.178, 5.557, 9.686], [-3.399, 5.21, 9.758], [-1.231, 2.816, 9.836], [-4.962, 4.513, 10.029], [-3.135, 6.8, 10.367], [-2.848, 3.389, 10.373], [-0.495, 4.269, 10.492], [-0.482, 1.325, 10.495], [1.432, 3.931, 12.383], [-4.02, 5.307, 12.429], [-1.623, 6.65, 12.459], [0.179, 0.755, 12.441], [-0.932, 2.654, 12.498], [2.594, 1.943, 12.421], [-0.524, 4.628, 12.533], [-2.872, 3.321, 12.568], [0.309, 5.854, 14.203], [3.428, 3.148, 14.093], [-1.997, 4.527, 14.178], [1.102, 1.817, 14.086], [-0.881, 2.608, 14.473], [-3.968, 5.308, 14.456], [1.445, 3.903, 14.407], [-1.652, 6.624, 14.462], [0.032, 3.708, 16.034], [-3.078, 6.415, 16.06], [-2.304, 2.387, 16.029], [-5.378, 5.096, 16.072], [3.399, 3.171, 16.359], [0.33, 5.816, 16.378], [1.086, 1.875, 16.371], [-1.969, 4.5, 16.37], [-0.319, 1.588, 18.01], [-3.392, 4.344, 17.94], [2.014, 2.91, 17.948], [-1.106, 5.664, 17.936], [-3.05, 6.418, 18.28], [-0.017, 3.76, 18.258], [-5.366, 5.087, 18.301], [-2.337, 2.37, 18.214]]}}, {"contact_face": "(10-10)", "contact_strains_percent": [6.3, -6.6], "area_angstrom2": 32.8, "formula": "C36N25Si40W20", "electron_barrier_eV": -0.02, "hole_barrier_eV": 3.16, "interface_energy_J_per_m2": -1.26, "rough_electron_barrier_at_the_opposite_face_eV": 1.1, "k_mesh": [6, 6, 1], "largest_force_eV_per_angstrom": 0.114, "relaxation_settled": true, "thickest_mixed_layer_angstrom": 1.4, "contact_atoms": 45, "contact_atoms_over_3.6_angstrom_from_the_semiconductors": 24, "structure_from_the_learned_potential": {"lattice_angstrom": [[6.152, 0.0, 0.0], [3.076, 5.327, 0.0], [1.893, 1.092, 38.297]], "species": ["N", "N", "N", "N", "W", "W", "W", "W", "N", "N", "N", "N", "Si", "Si", "Si", "Si", "C", "C", "C", "C", "Si", "Si", "Si", "Si", "C", "C", "C", "C", "Si", "Si", "Si", "Si", "C", "C", "C", "C", "Si", "Si", "Si", "Si", "C", "C", "C", "C", "Si", "Si", "Si", "Si", "C", "C", "C", "C", "Si", "Si", "Si", "Si", "C", "C", "C", "C", "Si", "Si", "Si", "Si", "C", "C", "C", "C", "Si", "Si", "Si", "Si", "C", "C", "C", "C", "Si", "Si", "Si", "Si", "C", "C", "C", "C", "N", "Si", "Si", "Si", "Si", "N", "N", "N", "N", "W", "W", "W", "W", "N", "N", "N", "N", "W", "W", "W", "W", "N", "N", "N", "N", "W", "W", "W", "W", "N", "N", "N", "N", "W", "W", "W", "W"], "cartesian_positions_angstrom": [[6.192, 1.784, -15.271], [4.631, 4.45, -15.267], [3.895, 0.342, -15.017], [2.257, 3.166, -15.028], [3.034, 1.754, -13.326], [7.762, 4.471, -13.338], [6.127, 1.766, -13.266], [4.583, 4.44, -13.264], [1.554, 2.68, -12.151], [3.104, 0.005, -12.155], [9.23, 5.34, -12.078], [4.612, 2.675, -12.103], [1.541, 2.672, -10.396], [3.084, 0.003, -10.399], [3.074, 5.332, -10.348], [4.608, 2.665, -10.366], [1.547, 0.894, -9.779], [6.155, 3.556, -9.781], [4.61, 0.891, -9.759], [3.072, 3.553, -9.76], [6.153, 3.556, -7.873], [1.542, 0.894, -7.871], [4.611, 0.891, -7.86], [3.074, 3.553, -7.861], [6.153, 1.78, -7.256], [4.614, 4.444, -7.257], [7.688, 4.442, -7.251], [3.075, 1.779, -7.247], [3.076, 1.778, -5.347], [4.615, 4.442, -5.353], [6.153, 1.778, -5.351], [7.689, 4.442, -5.35], [4.615, 0.89, -4.724], [6.152, 3.553, -4.724], [1.538, 0.889, -4.724], [3.076, 3.555, -4.724], [4.614, 0.888, -2.832], [6.152, 3.552, -2.832], [1.538, 0.888, -2.832], [3.076, 3.552, -2.832], [0.0, 0.0, -2.209], [7.69, 2.664, -2.209], [6.152, 5.327, -2.209], [4.614, 2.664, -2.209], [0.0, 0.0, -0.315], [7.69, 2.664, -0.315], [6.152, 5.327, -0.315], [4.614, 2.664, -0.315], [4.614, 0.888, 0.315], [6.152, 3.552, 0.315], [1.538, 0.888, 0.315], [3.076, 3.552, 0.315], [4.614, 0.888, 2.203], [6.152, 3.552, 2.203], [1.538, 0.888, 2.203], [3.076, 3.552, 2.203], [3.076, 1.776, 2.826], [4.614, 4.44, 2.826], [6.152, 1.776, 2.826], [7.69, 4.44, 2.826], [3.077, 1.776, 4.717], [4.613, 4.437, 4.721], [6.153, 1.777, 4.711], [7.688, 4.438, 4.717], [4.621, 0.889, 5.345], [6.154, 3.546, 5.362], [1.534, 0.889, 5.351], [3.07, 3.551, 5.364], [4.626, 0.897, 7.216], [1.533, 0.889, 7.224], [6.154, 3.54, 7.244], [3.066, 3.548, 7.248], [3.084, 0.016, 7.809], [4.597, 2.664, 7.867], [0.005, 0.0, 7.898], [1.542, 2.637, 7.919], [3.113, 0.014, 9.643], [4.581, 2.667, 9.747], [3.08, 5.324, 9.791], [1.56, 2.607, 9.825], [6.145, 3.564, 10.246], [4.607, 0.92, 10.413], [3.062, 3.551, 10.492], [1.584, 0.789, 10.528], [6.001, 3.891, 11.66], [5.128, 5.298, 12.233], [4.699, 0.637, 12.287], [2.756, 4.004, 12.313], [6.424, 3.014, 13.001], [3.266, 0.582, 13.283], [4.056, 4.492, 13.339], [5.617, 1.625, 13.363], [1.899, 2.971, 13.374], [2.582, 1.752, 14.924], [6.386, 0.406, 14.951], [4.849, 3.097, 14.958], [7.172, 4.429, 14.975], [5.234, 5.117, 15.696], [2.927, 3.775, 15.715], [6.827, 2.352, 15.733], [4.46, 1.126, 15.71], [6.138, 3.545, 17.377], [8.447, 4.864, 17.416], [1.512, 0.892, 17.38], [3.833, 2.206, 17.406], [5.743, 1.56, 18.147], [1.91, 2.871, 18.138], [4.22, 4.198, 18.14], [3.445, 0.213, 18.13], [7.006, 4.679, 19.95], [0.1, 0.702, 19.969], [2.399, 2.02, 19.96], [4.716, 3.353, 19.98], [6.601, 2.724, 20.679], [2.765, 4.064, 20.621], [5.067, 5.38, 20.646], [4.318, 1.383, 20.656], [8.41, 4.874, 22.449], [1.548, 0.88, 22.517], [3.828, 2.218, 22.5], [6.158, 3.521, 22.626]]}, "structure_relaxed_in_r2scan": {"lattice_angstrom": [[6.152, 0.0, 0.0], [3.076, 5.327, 0.0], [1.979, 1.056, 38.302]], "species": ["N", "N", "N", "N", "W", "W", "W", "W", "N", "N", "N", "N", "Si", "Si", "Si", "Si", "C", "C", "C", "C", "Si", "Si", "Si", "Si", "C", "C", "C", "C", "Si", "Si", "Si", "Si", "C", "C", "C", "C", "Si", "Si", "Si", "Si", "C", "C", "C", "C", "Si", "Si", "Si", "Si", "C", "C", "C", "C", "Si", "Si", "Si", "Si", "C", "C", "C", "C", "Si", "Si", "Si", "Si", "C", "C", "C", "C", "Si", "Si", "Si", "Si", "C", "C", "C", "C", "Si", "Si", "Si", "Si", "C", "C", "C", "C", "N", "Si", "Si", "Si", "Si", "N", "N", "N", "N", "W", "W", "W", "W", "N", "N", "N", "N", "W", "W", "W", "W", "N", "N", "N", "N", "W", "W", "W", "W", "N", "N", "N", "N", "W", "W", "W", "W"], "cartesian_positions_angstrom": [[6.152, 1.799, -15.255], [4.591, 4.417, -15.264], [3.896, 0.265, -14.992], [2.227, 3.145, -15.006], [3.036, 1.752, -13.319], [7.788, 4.482, -13.339], [6.04, 1.718, -13.275], [4.479, 4.371, -13.274], [1.522, 2.659, -12.171], [3.064, -0.025, -12.175], [9.239, 5.351, -12.059], [4.624, 2.676, -12.085], [1.54, 2.666, -10.416], [3.078, -0.004, -10.42], [3.08, 5.333, -10.337], [4.614, 2.664, -10.353], [1.551, 0.895, -9.769], [6.16, 3.554, -9.772], [4.605, 0.885, -9.755], [3.07, 3.55, -9.756], [6.156, 3.553, -7.884], [1.545, 0.892, -7.882], [4.608, 0.887, -7.871], [3.072, 3.549, -7.87], [6.153, 1.776, -7.249], [4.616, 4.44, -7.251], [7.689, 4.44, -7.24], [3.076, 1.776, -7.235], [3.075, 1.776, -5.35], [4.615, 4.44, -5.359], [6.153, 1.776, -5.357], [7.689, 4.439, -5.352], [4.615, 0.888, -4.716], [6.151, 3.552, -4.716], [1.537, 0.887, -4.716], [3.078, 3.553, -4.716], [4.614, 0.888, -2.832], [6.152, 3.552, -2.832], [1.538, 0.888, -2.832], [3.076, 3.552, -2.832], [0.0, 0.0, -2.209], [7.69, 2.664, -2.209], [6.152, 5.327, -2.209], [4.614, 2.664, -2.209], [0.0, 0.0, -0.315], [7.69, 2.664, -0.315], [6.152, 5.327, -0.315], [4.614, 2.664, -0.315], [4.614, 0.888, 0.315], [6.152, 3.552, 0.315], [1.538, 0.888, 0.315], [3.076, 3.552, 0.315], [4.614, 0.888, 2.203], [6.152, 3.552, 2.203], [1.538, 0.888, 2.203], [3.076, 3.552, 2.203], [3.076, 1.776, 2.826], [4.614, 4.44, 2.826], [6.152, 1.776, 2.826], [7.69, 4.44, 2.826], [3.076, 1.776, 4.718], [4.611, 4.437, 4.722], [6.153, 1.776, 4.71], [7.691, 4.439, 4.716], [4.621, 0.89, 5.344], [6.155, 3.547, 5.357], [1.534, 0.89, 5.349], [3.07, 3.551, 5.363], [4.626, 0.899, 7.221], [1.534, 0.891, 7.228], [6.153, 3.545, 7.246], [3.068, 3.549, 7.251], [3.084, 0.019, 7.808], [4.6, 2.666, 7.859], [0.005, 0.003, 7.891], [1.54, 2.644, 7.909], [3.118, 0.018, 9.655], [4.58, 2.662, 9.752], [3.082, 5.324, 9.8], [1.57, 2.613, 9.831], [6.151, 3.563, 10.244], [4.606, 0.92, 10.408], [3.074, 3.55, 10.485], [1.589, 0.8, 10.514], [5.988, 3.915, 11.648], [5.13, 5.326, 12.244], [4.7, 0.643, 12.3], [2.763, 4.014, 12.324], [6.421, 3.04, 13.007], [3.262, 0.612, 13.279], [4.063, 4.524, 13.338], [5.622, 1.64, 13.352], [1.903, 2.974, 13.361], [2.582, 1.788, 14.961], [6.392, 0.44, 14.973], [4.845, 3.133, 14.966], [7.151, 4.475, 14.974], [5.218, 5.153, 15.702], [2.908, 3.822, 15.711], [6.802, 2.434, 15.716], [4.448, 1.174, 15.708], [6.151, 3.585, 17.402], [8.457, 4.868, 17.475], [1.504, 0.942, 17.396], [3.845, 2.226, 17.447], [5.767, 1.545, 18.165], [1.948, 2.852, 18.17], [4.254, 4.198, 18.176], [3.469, 0.217, 18.147], [7.062, 4.646, 19.944], [0.138, 0.645, 19.96], [2.47, 1.966, 19.952], [4.773, 3.303, 19.996], [6.673, 2.647, 20.693], [2.823, 4.008, 20.629], [5.113, 5.332, 20.656], [4.378, 1.336, 20.686], [8.48, 4.815, 22.447], [1.604, 0.854, 22.509], [3.895, 2.152, 22.566], [6.188, 3.458, 22.622]]}}], "notes_on_the_results": {"notes": ["at electron barriers under 0.06 eV the Fermi level is inside r²SCAN's own conduction band, whose electrons may hold the barrier up", "a negative interface energy may mean that the two crystals gain by reacting, or may come from where a free chemical potential was put in its range. The barrier is that of the arrangements found, and another search could give a different one", "the search could add or remove atoms at the chemical potentials given, as if from a reservoir, and the interface energy includes what that gained; had the two crystals been their only source, with pure elements left over, the same cells would give −0.13 J/m², or less if those elements reacted in turn"]}, "run_times": ["structure search with the learned potential PET-MAD, 7 runs (94 to 229 atoms): 533 to 1,400 s each on 16 vCPUs (AMD EPYC).", "r²SCAN relaxation in our DFT code, 3 runs (121 to 229 atoms): 242 to 603 s each on 16 vCPUs (AMD EPYC).", "r²SCAN single point in our DFT code (229 atoms): 1,656 s on 16 vCPUs (Intel Xeon).", "r²SCAN single point in our DFT code, 2 runs (121 to 133 atoms): 154 to 277 s each on 16 vCPUs (Intel Xeon)."]}